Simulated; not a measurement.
{"formula": "Na10O3Br4", "space_group": "I4/mmm", "property": "refractive index and optical absorption", "method": {"name": "r²SCAN by independent particles, moved to HSE06's gap, without excitons, local fields, phonons or spin–orbit coupling", "program": "dft", "known_error": "In our tests on 54 crystals with direct gaps over 1.2 eV, it missed the refractive index measured below the gap by 3% on average, while Abbe numbers were about a quarter too high, and absorption near the edge was often only half the measured."}, "notes": ["The onsets share the error of HSE06's gap. In our tests on 150 semiconductors to which it gave 1 to 4 eV, HSE06 missed the measured gap by 0.3 eV on average, and was up to about 1 eV too narrow in ionic ones.", "The remaining notes are on the crystal's structure and ground state.", "The gap in r²SCAN is typically 20 to 30% too narrow, by our tests."], "structure": {"cell": {"a": 4.517, "c": 32.961}, "sites": [["Na", "4c", 0, 0.5, 0], ["Na", "4e", 0, 0, 0.069], ["Na", "4e", 0, 0, 0.2062], ["Na", "8g", 0, 0.5, 0.1378], ["O", "2a", 0, 0, 0], ["O", "4e", 0, 0, 0.138], ["Br", "4e", 0, 0, 0.2949], ["Br", "4e", 0, 0, 0.4312]], "relaxed_in": "r²SCAN", "starting_structure": "a calculated one from the Alexandria database"}, "values": {"refractive_index_at_long_wavelengths": 1.67, "electronic_permittivity": 2.8, "refractive_index_at_589_nm": 1.71, "birefringence_at_long_wavelengths": 0.0, "birefringence_at_589_nm": 0.0, "abbe_number": 22, "onset_of_direct_absorption_at_1_per_μm_eV": 3.43, "onset_above_band_gap_eV": 0.04, "onset_of_direct_absorption_at_10_per_μm_eV": 5.3, "direct_absorption_at_589_nm_per_μm": 0, "efficiency_of_an_ideal_solar_cell_0.5_μm_thick_by_direct_absorption_percent": 1.5}, "ground_state": {"method": "r²SCAN", "program": "dft", "energy_above_hull_meV_per_atom": 1, "magnetic_order": "none"}, "notes_on_the_results": {"notes": ["Every transition is moved up by 0.77 eV, which makes the least direct gap 3.39 eV, as in HSE06. That is also its band gap.", "The transition across r²SCAN's least direct gap, at Γ, is allowed: its Kane energy 2|p|²/m is 1.76 eV, as a mean over polarisations (2.6 across c and 0.00 along c). That is summed over the 2 transitions within about 0.03 eV of the lowest. Another strong transition lies only 0.10 eV higher, and isn't counted.", "Some polarisation reaches 1 per μm at 3.41 eV, and at 3.51 eV all of them do, a spread of 0.09 eV. By axis, it is first reached at 3.41 eV across c and 3.51 eV along c.", "Up to 10 eV, the mean ε₂, smoothed by 0.1 eV, has peaks of 2.4 at 7.0 eV and 3.7 at 8.7 eV."]}, "run_times": {"this_property": ["HSE06 single point with band energies (17 atoms, 25 k-points, bands at 4 k-points): 12 s on 16 vCPUs (AMD EPYC).", "r²SCAN single point with independent-particle optics (17 atoms, 49 k-points, 133 bands, k·p interpolation between the k-points): 52 s on 4 vCPUs (Intel Xeon).", "r²SCAN single point with independent-particle optics (17 atoms, 49 k-points, 1 k-point for the optics, 31 empty bands): 21 s on 4 vCPUs (Intel Xeon).", "Together these used 8.1 vCPU-minutes."]}}